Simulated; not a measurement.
{"material": "Ta(110) on YTaO₄(010) (M′-fergusonite structure)", "family": "metal films on oxides and halides", "design": {"metal": "Ta(110)", "substrate": "YTaO4(010)"}, "interface": "Ta(110) on YTaO₄(010) (M′-fergusonite structure)", "metal_structure": "bcc", "model": "A clean film on a clean face, at 0 K. It is strained to a common cell with at least six of its atoms to a layer, and never to a smaller one or a multiple of that, even where the two lattices match, so it usually meets the face at many different sites. The work of adhesion is the work to part them, or twice the metal's surface energy if that is less. The contact angle follows from it by the Young–Dupré equation.", "method": "r²SCAN+rVV10 with PAW at 450 eV, in the DFT code. The learned potential PET-MAD searched for the face's reconstruction and the film's placing, and DFT relaxed the lowest that it found, with the ceramic's lower half held and the film's outer layers rigid. There is no dipole correction. Each material's crystal and surface energy, and an insulator's band edges, were calculated once beforehand, and aren't among this design's timed runs.", "check_against_measurements": {"summary": "The work of adhesion was compared with published wetting, mostly read at second hand (Harding 1970, Ogino 1973, Li 1992, Gladkikh 2015, and others). Nearly all is of liquid drops, whose works were divided by 0.78, the median ratio of the liquids' measured tensions to the calculated surface energies. On 46 pairs, changes were 0.73 J/m² off, against 0.84 for predicting none, but changes of substrate alone were no better than predicting none, and Fe, Co and Ni on silica came out about 1 J/m² too low. So the least change is supported only for a change of metal. A single contact angle, fitted to all pairs, does better, at 0.60. Pairs that reacted in the laboratory were left out, though some are allowed here, such as Ti on MgO. The angle was not scored, and the height and the barrier are unchecked. Three pairs that were found later, on Y₂O₃ and BaTiO₃, were missed by 0.4 to 0.6 J/m², and leave those figures nearly as they are. Only 16 of the listed crystals were compared, so the rest are unchecked, as are films of Sb, Bi and compounds.", "properties": {"work of adhesion": {"bar": "missed, with an error in a change of 0.73 J/m² where at most 0.45 was allowed, and 73% of signs right where 80% were needed", "least_change_taken_as_resolved": "0.8 J/m²"}}, "failed": {"a work of adhesion's change between two substrates": "an error in a change of 0.68 J/m², against a bar of 0.45 and 0.60 for predicting no change"}}, "warnings": ["There is no Hubbard U, and no spin unless the metal is a magnet, so electrons that pass to the oxide's cations are poorly described."], "work_of_adhesion_J_per_m2": 1.72, "work_to_part_J_per_m2": 1.72, "work_to_part_before_sides_relax_J_per_m2": 3.25, "work_to_part_by_PET_MAD_J_per_m2": 1.28, "contact_angle_degrees": 113, "metal_surface_energy_J_per_m2": 2.86, "ceramic_surface_energy_mean_of_both_faces_J_per_m2": 1.03, "first_layer_above_highest_ceramic_atom_angstrom": 1.42, "first_layer_to_nearest_ceramic_atom": {"Ta–O": {"least_angstrom": 2.01, "mean_angstrom": 2.18}, "Ta–Y": {"least_angstrom": 2.97, "mean_angstrom": 3.44}, "Ta–Ta": {"least_angstrom": 2.94, "mean_angstrom": 3.59}}, "in_the_top_angstrom_of_a_cell_of_the_bare_face": "2 O and 1 Y", "area_angstrom2": 53.7, "film_principal_strains": [0.0324, -0.033], "angle_as_laid_between_film_shortest_in_plane_bond_and_face_shortest_repeat_degrees": 14.9, "k_mesh": [5, 3, 1], "electron_barrier_with_HSE06_edges_eV": 1.2, "ceramic_HSE06_gap_on_its_mesh_eV": 5.75, "barrier_range_over_the_middle_atoms_eV": 0.41, "barrier_definition": "The bulk's HSE06 conduction edge, lined up on the electrostatic potential at the slab's middle atoms, less the slab's r²SCAN+rVV10 Fermi level. The range is the span of those atoms' line-ups. That span is between single sites of a thin, relaxed slab, and isn't the mean's error. In 173 test designs the innermost atoms alone moved the mean by at most about 0.25 eV.", "bulk_HSE06_and_r2SCAN_edges_seconds_on_16_CPUs": 59, "crystals": ["YTaO₄ is indexed in P2/c, with a = 5.103 Å, b = 5.430 Å, c = 5.291 Å, β = 96.4°, as DFT relaxed it. It started from the Crystallography Open Database's entry 1535553, which PET-MAD relaxed first."], "structure_relaxed_by_PET_MAD": {"cell_angstrom": [[-5.291, 0.0, 0.0], [1.143, -10.141, 0.0], [0.0, 0.0, 29.903]], "elements": ["O", "O", "O", "O", "Y", "Y", "Ta", "Ta", "O", "O", "O", "O", "O", "O", "O", "O", "Ta", "Ta", "Y", "Y", "O", "O", "O", "O", "O", "O", "O", "O", "Y", "Y", "Ta", "Ta", "O", "O", "O", "O", "O", "O", "O", "O", "Ta", "Ta", "Y", "Y", "O", "O", "O", "O", "Ta", "Ta", "Ta", "Ta", "Ta", "Ta", "Ta", "Ta", "Ta", "Ta", "Ta", "Ta", "Ta", "Ta", "Ta", "Ta", "Ta", "Ta", "Ta", "Ta", "Ta", "Ta", "Ta", "Ta", "Ta", "Ta", "Ta", "Ta"], "positions_angstrom": [[-2.006, -3.627, 5.5], [-1.434, -8.698, 5.5], [-0.068, -1.444, 5.5], [0.503, -6.514, 5.5], [-3.397, -5.071, 6.436], [-3.968, -0.0, 6.436], [-1.037, -2.536, 6.614], [-0.466, -7.606, 6.614], [0.355, -3.753, 7.355], [0.927, -8.824, 7.355], [-2.429, -1.318, 7.354], [-1.858, -6.388, 7.354], [-5.092, -1.368, 8.155], [-4.52, -6.439, 8.155], [-2.273, -3.702, 8.156], [-1.702, -8.773, 8.156], [-3.683, -2.535, 8.85], [-3.111, -7.606, 8.85], [-0.751, -5.071, 9.198], [-1.323, -0.0, 9.198], [-3.02, -1.277, 10.042], [-2.448, -6.348, 10.042], [-4.345, -3.794, 10.042], [-3.774, -8.864, 10.042], [-1.689, -3.798, 11.006], [-1.07, -8.913, 11.0], [-0.401, -1.257, 11.014], [0.168, -6.351, 10.937], [-3.42, -5.095, 11.739], [-3.948, 0.016, 11.747], [-1.06, -2.525, 12.177], [-0.43, -7.602, 12.161], [0.382, -3.673, 12.936], [1.025, -8.768, 12.96], [-2.462, -1.354, 13.011], [-1.903, -6.479, 12.876], [-5.054, -1.301, 13.604], [-4.561, -6.412, 13.501], [-2.316, -3.727, 13.59], [-1.684, -8.82, 13.589], [-3.726, -2.54, 14.311], [-3.054, -7.607, 14.329], [-0.791, -5.105, 14.489], [-1.284, 0.043, 14.586], [-2.705, -1.764, 15.838], [-2.751, -5.935, 15.262], [-4.664, -3.592, 15.658], [-4.39, -8.318, 15.596], [-1.814, -0.534, 17.477], [-2.105, -3.331, 17.534], [-2.459, -6.14, 17.21], [-3.094, -9.064, 17.261], [-4.57, -1.872, 17.258], [0.252, -4.754, 17.445], [-0.249, -7.771, 17.267], [-0.296, 0.325, 19.677], [-0.708, -2.601, 19.702], [-1.165, -5.526, 19.732], [-1.599, -8.417, 19.673], [-3.18, -1.167, 19.687], [-3.582, -4.081, 19.7], [-4.033, -6.969, 19.624], [-1.736, -0.438, 22.073], [-2.166, -3.335, 22.073], [-2.595, -6.233, 22.073], [-3.024, -9.13, 22.073], [-4.597, -1.886, 22.073], [0.265, -4.784, 22.073], [-0.164, -7.681, 22.073], [-0.306, 0.287, 24.403], [-0.736, -2.611, 24.403], [-1.165, -5.508, 24.403], [-1.594, -8.406, 24.403], [-3.167, -1.162, 24.403], [-3.596, -4.06, 24.403], [-4.025, -6.957, 24.403]]}, "structure_relaxed_by_DFT": {"cell_angstrom": [[-5.291, 0.0, 0.0], [1.143, -10.141, 0.0], [0.0, 0.0, 29.903]], "elements": ["O", "O", "O", "O", "Y", "Y", "Ta", "Ta", "O", "O", "O", "O", "O", "O", "O", "O", "Ta", "Ta", "Y", "Y", "O", "O", "O", "O", "O", "O", "O", "O", "Y", "Y", "Ta", "Ta", "O", "O", "O", "O", "O", "O", "O", "O", "Ta", "Ta", "Y", "Y", "O", "O", "O", "O", "Ta", "Ta", "Ta", "Ta", "Ta", "Ta", "Ta", "Ta", "Ta", "Ta", "Ta", "Ta", "Ta", "Ta", "Ta", "Ta", "Ta", "Ta", "Ta", "Ta", "Ta", "Ta", "Ta", "Ta", "Ta", "Ta", "Ta", "Ta"], "positions_angstrom": [[-2.006, -3.627, 5.5], [-1.434, -8.698, 5.5], [-0.068, -1.444, 5.5], [0.503, -6.514, 5.5], [-3.397, -5.071, 6.436], [-3.968, -0.0, 6.436], [-1.037, -2.536, 6.614], [-0.466, -7.606, 6.614], [0.355, -3.753, 7.355], [0.927, -8.824, 7.355], [-2.429, -1.318, 7.354], [-1.858, -6.388, 7.354], [-5.092, -1.368, 8.155], [-4.52, -6.439, 8.155], [-2.273, -3.702, 8.156], [-1.702, -8.773, 8.156], [-3.683, -2.535, 8.85], [-3.111, -7.606, 8.85], [-0.751, -5.071, 9.198], [-1.323, -0.0, 9.198], [-3.02, -1.277, 10.042], [-2.448, -6.348, 10.042], [-4.345, -3.794, 10.042], [-3.774, -8.864, 10.042], [-1.69, -3.797, 10.97], [-1.077, -8.902, 10.961], [-0.422, -1.255, 10.971], [0.183, -6.335, 10.911], [-3.422, -5.067, 11.776], [-3.964, 0.019, 11.747], [-1.089, -2.514, 12.179], [-0.433, -7.59, 12.148], [0.371, -3.65, 12.896], [1.024, -8.772, 12.912], [-2.495, -1.305, 12.984], [-1.907, -6.459, 12.813], [-5.122, -1.302, 13.522], [-4.581, -6.419, 13.483], [-2.314, -3.685, 13.548], [-1.647, -8.775, 13.543], [-3.755, -2.445, 14.31], [-3.06, -7.621, 14.29], [-0.801, -5.054, 14.436], [-1.283, 0.046, 14.554], [-2.441, -2.065, 15.835], [-2.715, -5.971, 15.201], [-4.612, -3.654, 15.583], [-4.403, -8.306, 15.539], [-1.759, -0.559, 17.421], [-2.011, -3.427, 17.414], [-2.405, -6.176, 17.172], [-3.005, -9.151, 17.112], [-4.456, -1.896, 17.117], [0.348, -4.808, 17.346], [-0.218, -7.81, 17.224], [-0.226, 0.308, 19.561], [-0.617, -2.632, 19.574], [-1.076, -5.569, 19.631], [-1.547, -8.446, 19.582], [-3.091, -1.197, 19.578], [-3.504, -4.13, 19.612], [-3.972, -7.001, 19.547], [-1.662, -0.464, 21.91], [-2.091, -3.362, 21.91], [-2.521, -6.259, 21.91], [-2.95, -9.156, 21.91], [-4.522, -1.913, 21.91], [0.34, -4.81, 21.91], [-0.09, -7.708, 21.91], [-0.232, 0.26, 24.24], [-0.661, -2.637, 24.24], [-1.09, -5.535, 24.24], [-1.52, -8.432, 24.24], [-3.092, -1.188, 24.24], [-3.522, -4.086, 24.24], [-3.951, -6.984, 24.24]]}, "notes_on_the_results": {"warnings": ["The ceramic's highest atom, from which the height is taken, is one O that stands 0.34 Å higher than the top of the bare face. It needn't have risen alone."]}, "run_times": ["search of a film's placings with PET-MAD (76 atoms): 189 s on 16 vCPUs (AMD EPYC).", "r²SCAN+rVV10 relaxation of a slab, 5 runs (28 to 76 atoms): 33 to 314 s each on 16 vCPUs (AMD EPYC, Intel Xeon).", "r²SCAN+rVV10 levels of a slab (76 atoms): 104 s on 16 vCPUs (Intel Xeon)."]}